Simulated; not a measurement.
{"material": "Al3Nb", "structure_type": "D022", "space_group": "I4/mmm (139)", "method": "Plane-wave PAW DFT, on a perfect, fully ordered crystal. r²SCAN, PBEsol and RPBE each relaxed it at 0 K within its space group, and searched its primitive cell for a lower electronic or magnetic state. Each keeps its own lattice. The main method is r²SCAN, whose lattice and moments any further method takes, with no such search. Spin–orbit coupling is left out unless it's named. The linearised Boltzmann equation was solved with harmonic phonons and their couplings from density-functional perturbation theory. It leaves out thermal expansion, anharmonicity, defects, and scattering by other electrons or by spins. A mean resistivity is that of the mean conductivity. A mean free path is the Fermi surface's ρλ over the resistivity, unless it's weighted by the current.", "lab_check": "This method missed its lab check. At room temperature the main method differed from the measured phonon-limited resistivities of 10 compounds by a factor of 1.6 on average (7 too low). Studies of one compound can differ by 70%. It differed from 16 less certain values, most of which include defects' resistance, by a factor of 1.9 on average (15 too low).", "conventional_cell_by_method": {"r²SCAN": {"a_A": 3.8345, "c_A": 8.5786}, "PBEsol": {"a_A": 3.823, "c_A": 8.5681}, "RPBE": {"a_A": 3.8758, "c_A": 8.6829}}, "primitive_cell_in_r²SCAN": {"vectors_A": [[-1.9173, 1.9173, 4.2893], [1.9173, -1.9173, 4.2893], [1.9173, 1.9173, -4.2893]], "fractional_sites": [["Al", 0.5, 0.5, 0.0], ["Al", 0.25, 0.75, 0.5], ["Al", 0.75, 0.25, 0.5], ["Nb", 0.0, 0.0, 0.0]]}, "by_method": {"r²SCAN": {"resistivity_uohm_cm": {"295 K": {"along a": 24.3, "along c": 21.1, "mean": 23.1}, "373 K": {"along a": 31.6, "along c": 24.8, "mean": 28.9}, "673 K": {"along a": 59.5, "along c": 37.1, "mean": 49.5}}, "at_295_K": {"mean_free_path_nm": {"along a": 36.0, "along c": 29.6}, "current_weighted_mean_free_path_nm": {"along a": 46.0, "along c": 47.0}}, "on_the_0_K_Fermi_surface": {"electron_phonon_coupling": 0.0809, "transport_coupling": {"along a": 0.0772, "along c": 0.0923}, "log_mean_phonon_meV": 31.9, "squared_plasma_energy_eV2": {"along a": 2.52, "along c": 2.96}}}, "PBEsol": {"resistivity_uohm_cm": {"295 K": {"along a": 23.5, "along c": 19.4, "mean": 22.0}, "373 K": {"along a": 31.1, "along c": 23.5, "mean": 28.1}, "673 K": {"along a": 61.6, "along c": 37.4, "mean": 50.7}}, "at_295_K": {"mean_free_path_nm": {"along a": 33.9, "along c": 29.3}, "current_weighted_mean_free_path_nm": {"along a": 42.3, "along c": 42.6}}, "on_the_0_K_Fermi_surface": {"electron_phonon_coupling": 0.077, "transport_coupling": {"along a": 0.0764, "along c": 0.0892}, "log_mean_phonon_meV": 30.8, "squared_plasma_energy_eV2": {"along a": 2.68, "along c": 3.24}}}, "RPBE": {"resistivity_uohm_cm": {"295 K": {"along a": 27.5, "along c": 22.5, "mean": 25.6}, "373 K": {"along a": 36.0, "along c": 26.8, "mean": 32.3}, "673 K": {"along a": 69.6, "along c": 41.4, "mean": 56.7}}, "at_295_K": {"mean_free_path_nm": {"along a": 30.5, "along c": 25.4}, "current_weighted_mean_free_path_nm": {"along a": 38.6, "along c": 38.5}}, "on_the_0_K_Fermi_surface": {"electron_phonon_coupling": 0.0868, "transport_coupling": {"along a": 0.0839, "along c": 0.101}, "log_mean_phonon_meV": 29.7, "squared_plasma_energy_eV2": {"along a": 2.41, "along c": 3.0}}}, "r²SCAN with spin–orbit coupling": {"resistivity_uohm_cm": {"295 K": {"along a": 26.1, "along c": 24.4, "mean": 25.5}, "373 K": {"along a": 33.7, "along c": 28.2, "mean": 31.6}, "673 K": {"along a": 62.6, "along c": 40.2, "mean": 52.8}}, "at_295_K": {"mean_free_path_nm": {"along a": 34.5, "along c": 28.4}, "current_weighted_mean_free_path_nm": {"along a": 45.0, "along c": 45.5}}, "on_the_0_K_Fermi_surface": {"electron_phonon_coupling": 0.0812, "transport_coupling": {"along a": 0.074, "along c": 0.0928}, "log_mean_phonon_meV": 32.0, "squared_plasma_energy_eV2": {"along a": 2.12, "along c": 2.28}}}}, "mean_resistivity_at_295_K": {"range_across_methods_as_percent_of_their_mean": 15.0, "over_copper's_in_the_same_functional": {"r²SCAN": 14.0, "PBEsol": 13.6, "RPBE": 13.7, "r²SCAN with spin–orbit coupling": 15.4}}, "convergence_in_r²SCAN_at_295_K": {"meshes": {"electrons": [20, 20, 20], "phonons": [4, 4, 4], "scattering": [16, 16, 16]}, "compared_with": "only a scattering mesh of half the divisions", "largest_change_of_the_resistivity_along_an_axis_percent": 0.3}, "run_times": ["r²SCAN relaxation of the crystal, with a search for lower electronic states, in the DFT code (4 atoms): 173 s on 16 vCPUs (AMD EPYC).", "PBEsol relaxation of the crystal, with a search for lower electronic states, in the DFT code (4 atoms): 68 s on 32 vCPUs (AMD EPYC).", "RPBE relaxation of the crystal, with a search for lower electronic states, in the DFT code (4 atoms): 71 s on 32 vCPUs (AMD EPYC).", "r²SCAN phonons and phonon-limited resistivity, in the DFT code, 2 runs (4 atoms): 1,016 to 1,660 s each on 32 vCPUs (AMD EPYC).", "PBEsol phonons and phonon-limited resistivity, in the DFT code, 2 runs (4 atoms): 635 to 719 s each on 32 vCPUs (AMD EPYC).", "RPBE phonons and phonon-limited resistivity, in the DFT code, 2 runs (4 atoms): 549 to 887 s each on 32 vCPUs (AMD EPYC).", "r²SCAN with spin–orbit coupling phonons and phonon-limited resistivity, in the DFT code, 2 runs (4 atoms): 4,601 to 8,257 s each on 32 vCPUs (AMD EPYC)."]}